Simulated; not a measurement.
{"formula": "MoO3", "space_group": "Pnma", "property": "the phonon spectrum, its stability, and the vibrational entropy and zero-point energy", "method": {"name": "harmonic phonons, starting from the crystal as relaxed in r²SCAN+rVV10", "program": "dft", "settings": {"functional": "r2SCAN"}, "run_in": "r²SCAN+rVV10", "as_run": ["Harmonic phonons with r²SCAN+rVV10, by frozen waves at 8 distinct wavevectors, interpolated by phonopy from a superlattice that is at least 7 Å across. The LO–TO splitting is from Born charges and ε∞ found by perturbation theory with r²SCAN."], "by_quantity": ["standard entropy: r²SCAN+rVV10, harmonic, at 298 K", "heat capacity: r²SCAN+rVV10, harmonic, at constant volume, at 298 K", "highest phonon at Γ without LO–TO splitting: r²SCAN+rVV10, harmonic"], "in_general": "Force constants come from frozen waves, after relaxing the crystal again if the functional is another, and the LO–TO splitting from Born charges. Anharmonicity is left out, so a structure that heat keeps stable can have imaginary modes. Soft modes depend strongly on the cell, and therefore on the functional. Nine in ten simple crystals' entropies lie within 6% of measured ones (76 tests; CRC Handbook; Robie and Hemingway, 1995). The DFT code gives the forces and Born charges. Our own scripts find the force constants and frequencies at the calculated wavevectors. phonopy interpolates between them, and the scripts sum over its modes."}, "notes": ["Harmonic phonons with r²SCAN+rVV10, by frozen waves at 8 distinct wavevectors, interpolated by phonopy from a superlattice that is at least 7 Å across. The LO–TO splitting is from Born charges and ε∞ found by perturbation theory with r²SCAN.", "Dispersion: every mode's frequency in cm⁻¹ along three lines from Γ, in the reciprocal axes of the conventional cell, up to the wave that doubles the primitive cell. A point with * is interpolated. At ζ = 0 the modes have the field of a long wave along that line. On a superlattice under 10 Å across, a low mode with * can be off by half or more, as one was in HfVGe."], "caution": "Some of these results are doubtful; see the notes after them.", "structure": {"cell": {"a": 13.766, "b": 3.677, "c": 3.907}, "sites": [["Mo", "4c", 0.105, 0.25, 0.0779], ["O", "4c", 0.0889, 0.25, 0.5205], ["O", "4c", 0.2256, 0.25, 0.0345], ["O", "4c", 0.4338, 0.25, 0.4999]], "relaxed_in": "r²SCAN+rVV10", "starting_structure": "a measured one from the Crystallography Open Database"}, "values": {"has_no_imaginary_phonon_by_r²SCAN+rVV10": true, "lowest_optical_phonon_at_Γ_(negative_if_imaginary)_by_r²SCAN+rVV10_in_cm⁻¹": 51, "highest_phonon_at_Γ_without_the_LO_shift_by_r²SCAN+rVV10_in_cm⁻¹": 1058, "lowest_phonon_among_the_waves_that_double_the_cell_(negative_if_imaginary)_by_r²SCAN+rVV10_in_cm⁻¹": 34, "most_imaginary_phonon_(negative_or_0_if_there_is_none)_by_r²SCAN+rVV10_in_cm⁻¹": 0, "top_of_the_phonon_spectrum_by_r²SCAN+rVV10_in_cm⁻¹": 1061, "mean_phonon_frequency_by_r²SCAN+rVV10_in_cm⁻¹": 413, "ratio_of_the_lowest_phonon_gap's_upper_edge_to_its_lower_(1_if_there_is_no_gap)_by_r²SCAN+rVV10": 1.02, "zero-point_energy_by_r²SCAN+rVV10_in_meV_per_atom": 76.9, "vibrational_entropy_at_298_K_by_r²SCAN+rVV10_in_J/(K·mol_of_atoms)": 18.7, "harmonic_heat_capacity_at_298_K_by_r²SCAN+rVV10_in_J/(K·mol_of_atoms)": 17.9}, "notes_on_the_results": {"notes": ["Stability: no mode is imaginary at the wavevectors that were calculated. Between them the interpolation dips to 30i cm⁻¹ in a few modes, which is probably its own error. Calculated directly at q = (0, 1/6, 0), where it gave 26i, the lowest mode is 45 cm⁻¹. Here q is in the reciprocal axes of the conventional cell.", "At Γ the optical modes are at 51, 55, 60, 78, 98, 108, 126, 145, 151, 193, 205, 221, 229, 234, 251, 254, 260, 272, 273, 289, 294, 334, 335, 338, 345, 354, 361, 366, 374, 427, 466, 468, 486, 534, 535, 644, 644, 781, 786, 788, 788, 1003, 1047, 1050 and 1058 cm⁻¹. That is without the field of a longitudinal wave, with which the highest is 1061 cm⁻¹. No mode elsewhere is higher.", "On the zone's boundary, where a wave doubles the cell, the lowest mode at each point is 34 cm⁻¹ at q = (1/2, 0, 0), 86 cm⁻¹ at q = (0, 0, 1/2), 86 cm⁻¹ at q = (1/2, 0, 1/2), 87 cm⁻¹ at q = (0, 1/2, 1/2), 91 cm⁻¹ at q = (1/2, 1/2, 1/2), 113 cm⁻¹ at q = (0, 1/2, 0) and 115 cm⁻¹ at q = (1/2, 1/2, 0). The softest has 67% of its kinetic energy on Mo and 33% on O, and moves the atoms mostly along a.", "Branches, with each element's share of their kinetic energy: 44 from 0 to 983 cm⁻¹ (74% O, 26% Mo); 4 from 1003 to 1061 cm⁻¹ (88% O, 12% Mo). The gap between them is 20 cm⁻¹ wide, and the frequency of its upper edge is 1.02 times that of its lower edge.", "The mean frequency is 413 cm⁻¹. By element it is 276 for Mo and 459 for O. At 298 K the root-mean-square displacement along one axis, averaged over all directions, is 0.145 Å for Mo and 0.154 Å for O. No displacement here counts as a value, and each may be far off, since they rest on the longest waves, which the interpolation makes too soft.", "The zero-point energy is 76.9 meV per atom, and the vibrational free energy, with it, is 51 meV per atom at 298 K, −32 at 600 K and −195 at 1000 K. At 298 K the entropy is 18.7 and the heat capacity at constant volume 17.9 J/(K·mol of atoms), which is 72% of 3R. These leave out anharmonicity and thermal expansion.", "Along (ζ, 0, 0), ζ = 0: 0 (×3), 51, 55, 60, 78, 98, 108, 126, 145, 151, 193, 205, 221, 229, 234, 251, 254, 260, 273, 273, 288, 294, 334, 335, 338, 354, 355, 361, 366, 374, 466, 468, 486, 487, 534, 535, 644, 644, 786, 788, 788, 790, 1047, 1050, 1058, 1061; ζ = 1/4*: 18, 18, 19, 46, 49, 51, 84, 96, 111, 124, 146, 150, 195, 203, 222, 232, 232, 245, 260, 262, 271, 271, 290, 293, 334, 335, 340, 349, 359, 361, 367, 373, 466, 468, 486, 486, 534, 535, 644, 644, 786, 787, 789, 790, 1048, 1050, 1059, 1061; ζ = 1/2: 34 (×2), 35 (×2), 36 (×2), 92 (×2), 118 (×2), 148 (×2), 198 (×2), 226 (×2), 238 (×2), 266 (×2), 268 (×2), 292 (×2), 335 (×2), 344 (×2), 360 (×2), 370 (×2), 467 (×2), 486 (×2), 535 (×2), 644 (×2), 786 (×2), 790 (×2), 1049 (×2), 1060 (×2).", "Along (0, ζ, 0), ζ = 0: 0 (×3), 51, 55, 60, 78, 98, 108, 126, 145, 151, 196, 205, 221, 229, 234, 251, 260, 272, 273, 288, 294, 334, 335, 338, 345, 351, 354, 361, 366, 374, 427, 466, 468, 486, 535, 644, 644, 781, 786, 788, 788, 850, 1003, 1047, 1050, 1058; ζ = 1/4*: 43, 60, 81, 98, 106, 112, 130, 132, 163, 164, 191, 200, 227, 237, 239, 239, 248, 254, 270, 280, 311, 312, 331, 336, 345, 352, 355, 359, 368, 375, 382, 385, 402, 411, 435, 435, 720, 737, 746, 780, 782, 786, 788, 844, 1006, 1036, 1036, 1039; ζ = 1/2: 113 (×2), 117 (×2), 133 (×2), 134 (×2), 168 (×2), 171 (×2), 260 (×2), 264 (×2), 266 (×2), 268 (×2), 327 (×2), 329 (×2), 361 (×2), 362 (×2), 386 (×2), 387 (×2), 430 (×2), 432 (×2), 775 (×4), 804 (×2), 806 (×2), 1019 (×2), 1021 (×2).", "Along (0, 0, ζ), ζ = 0: 0 (×3), 51, 55, 60, 78, 98, 108, 126, 145, 151, 193, 205, 221, 229, 235, 251, 254, 260, 272, 273, 288, 294, 334, 338, 345, 345, 354, 366, 374, 390, 427, 466, 468, 505, 534, 535, 644, 644, 781, 786, 788, 983, 1003, 1047, 1051, 1058; ζ = 1/4*: 45, 47, 63, 83, 114, 121, 127, 133, 139, 158, 159, 186, 206, 217, 220, 223, 235, 241, 254, 261, 278, 289, 298, 303, 325, 327, 336, 340, 381, 387, 391, 394, 443, 458, 467, 479, 522, 523, 636, 636, 879, 888, 903, 981, 1009, 1038, 1046, 1054; ζ = 1/2: 86 (×2), 98 (×2), 122 (×2), 139 (×2), 148 (×2), 156 (×2), 239 (×2), 243 (×2), 244 (×2), 267 (×2), 305 (×2), 316 (×2), 327 (×2), 337 (×2), 401 (×2), 407 (×2), 462 (×2), 468 (×2), 506 (×2), 627 (×2), 959 (×2), 963 (×2), 1023 (×2), 1045 (×2)."], "on_the_method": {"caveats": ["Stability: no mode is imaginary at the wavevectors that were calculated. Between them the interpolation dips to 30i cm⁻¹ in a few modes, which is probably its own error."]}}, "run_times": {"this_calculation": ["r²SCAN+rVV10 single point, 2 runs (16 atoms): 28 s (128 k-points) and 38 s (144 k-points) on 4 vCPUs (AMD EPYC).", "r²SCAN+rVV10 single point, 70 runs: from 27 s (16 atoms, 128 k-points) to 6.8 min (96 atoms, 24 k-points) on 16 vCPUs, summing to 1.7 h.", "r²SCAN DFPT permittivity and Born charges with their ground state (16 atoms, 50 k-points, 144-point k-mesh for the field's response in a reduced basis): 2.3 min on 16 vCPUs (AMD EPYC).", "phonopy, phonon spectrum and thermal properties from given force constants (16 atoms): 3 s on 4 vCPUs (AMD EPYC).", "phonopy, phonon dispersion from given force constants (16 atoms): 2 s on 4 vCPUs (AMD EPYC).", "Together these used 28 vCPU-hours."]}}